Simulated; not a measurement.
{"formula": "Zr4VGa3", "space_group": "I4/mcm", "property": "magnetic moments under pressure", "method": {"name": "r²SCAN, from cells of slightly less and more volume with the shape and atoms relaxed, at 0 K", "program": "dft", "known_error": "In our tests of r²SCAN on three strongly magnetic metals, the net moment's fall with pressure was within 12% of the measured one in two of them, but three times too small in YFe₂, and in 29 crystals whose d ln m/d ln V was 1 or more, another meta-GGA found no magnetic order in half, and typically differed by a factor of two in the rest."}, "notes": ["The remaining notes are on the crystal's structure and ground state.", "r²SCAN can give a metal moments that are too large, or that the real one lacks, and can choose the wrong order."], "caution": "The crystal's structure or ground state is in some doubt; see the notes after the results.", "structure": {"cell": {"a": 10.672, "c": 5.318}, "sites": [["Zr", "16k", 0.0825, 0.2213, 0], ["V", "4b", 0, 0.5, 0.25], ["Ga", "4a", 0, 0, 0.25], ["Ga", "8h", 0.1535, 0.6535, 0]], "relaxed_in": "r²SCAN", "starting_structure": "a guess, made by putting other elements into another crystal's structure, and relaxing or resizing it with learned potentials"}, "values": {"log_moment_slope_with_log_volume": 1.83, "hydrostatic_bulk_modulus_GPa": 112}, "ground_state": {"method": "r²SCAN", "program": "dft", "energy_above_hull_meV_per_atom": 23, "magnetic_order": "ferrimagnetic"}, "notes_on_the_results": {"notes": ["With 2% less and more volume (steps of 0.02 in ln V), and the shape and atoms relaxed, in the same magnetic order, the pressure changes by +2.32 and −2.15 GPa, which is a bulk modulus of 112 GPa. Each 1% of volume changes a by 0.30% and c by 0.40%.", "The integral of the spin density's size, which is 0.55 μB per atom, changes by −3.76% when squeezed and by +3.54% when stretched, so d ln m/d ln V is 1.83. The net moment changes by −0.057 and +0.052 μB per formula unit.", "The remaining notes are on the crystal's structure and ground state.", "In its magnetic order, a distortion shifts atoms by up to 0.03 Å, which is averaged out in the structure that is given."]}, "run_times": {"this_property": ["r²SCAN relaxation in a fixed cell, 6 runs (32 atoms, 180 k-points, spin-polarised): from 3.9 min (4 steps) to 4.9 min (5 steps) on 16 vCPUs (Intel Xeon), summing to 27 min."]}}